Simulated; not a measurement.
{"formula": "C7H17Br2MnNO4", "space_group": "P2_1", "property": "effective masses", "method": {"name": "r²SCAN+rVV10 without spin–orbit coupling or phonons, as the bare bands' conductivity masses, averaged over each edge's carriers at 300 K", "program": "The DFT code and BoltzTraP2 26.3.1", "known_error": "We have no test on magnets or on bands as narrow as its electrons' and holes', whose masses depend strongly on the functional, and whose real carriers often hop as small polarons."}, "notes": ["A carrier's mass is the harmonic mean over directions.", "The distance to the next band is the least at one k-point, among the states within 0.1 eV of the edge.", "The moments are held in their order, which a real crystal may have lost at 300 K. Another order, even of nearly the same energy, can halve or double a heavy mass.", "Values are capped at 50 mₑ. A heavier mass is only rough, and the interpolation's noise can make it far too light.", "Coordinates of k are in the reciprocal axes of the conventional cell.", "The remaining notes are on the crystal's structure and ground state.", "Without a U, the gap in r²SCAN+rVV10 of a compound with moments on an open d shell can be several times too narrow.", "r²SCAN+rVV10 can choose the wrong magnetic order, or give one to a crystal that really has none."], "structure": {"cell": {"a": 8.217, "b": 8.192, "c": 9.228, "beta": 91.36}, "sites": [["N", "2a", 0.1742, -0.002, 0.3339], ["H", "2a", 0.0914, 0.2395, 0.3644], ["H", "2a", 0.1068, 0.9845, 0.4265], ["H", "2a", 0.1084, 0.3482, 0.9182], ["H", "2a", 0.1151, 0.9313, 0.2536], ["H", "2a", 0.2079, 0.761, -0.0077], ["H", "2a", 0.2174, 0.3292, 0.6257], ["H", "2a", 0.2646, 0.4866, 0.7516], ["H", "2a", 0.343, 0.2836, 0.7804], ["H", "2a", 0.3472, 0.8383, 0.4313], ["H", "2a", 0.3559, 0.3526, 0.3774], ["H", "2a", 0.3802, 0.5187, 0.0206], ["H", "2a", 0.3902, 0.1113, 0.5365], ["H", "2a", 0.3957, 0.913, 0.2557], ["H", "2a", 0.4015, 0.5907, 0.2011], ["H", "2a", 0.4216, 0.2408, 0.2271], ["H", "2a", 0.4664, 0.7149, 0.0541], ["H", "2a", 0.4415, 0.593, 0.5786], ["Mn", "2a", 0.0025, 0.064, 0.8346], ["C", "2a", 0.1257, 0.2037, 0.1389], ["C", "2a", 0.1778, 0.1767, 0.2953], ["C", "2a", 0.2398, 0.356, 0.74], ["C", "2a", 0.347, 0.9448, 0.361], ["C", "2a", 0.3542, 0.2322, 0.3274], ["C", "2a", 0.3753, 0.6271, 0.0894], ["C", "2a", 0.4259, 0.0972, 0.4237], ["O", "2a", 0.0893, 0.0836, 0.0615], ["O", "2a", 0.0954, 0.3144, 0.8152], ["O", "2a", 0.1271, 0.3513, 0.096], ["O", "2a", 0.2171, 0.7004, 0.0841], ["Br", "2a", 0.1065, 0.5917, 0.4294], ["Br", "2a", 0.2586, 0.8904, 0.7779]], "relaxed_in": "r²SCAN+rVV10", "starting_structure": "a measured one from the Crystallography Open Database"}, "values": {"electron_mass_mₑ": 18, "electron_masses_by_direction_mₑ": {"at 2° from the normal to the ab plane": 6.7, "along b": "over 50", "at 2° from a": "over 50"}, "electron_density_of_states_mass_mₑ": 12, "effective_density_of_conduction_states_at_300_K_per_cm3": 9.8e+20, "conduction_bottom_at": "zone-boundary point k = (0, 0, 0.5)", "distance_to_the_next_conduction_band_of_its_spin_eV": 0.06, "hole_mass_mₑ": "over 50", "hole_masses_by_direction_mₑ": {"along [101]": 49, "along b": "over 50", "at 7° from [10−1]": "over 50"}, "hole_density_of_states_mass_mₑ": 20, "effective_density_of_valence_states_at_300_K_per_cm3": 2.2e+21, "valence_top_at": "zone-boundary point k = (0.5, 0, 0)", "distance_to_the_next_valence_band_of_its_spin_eV": 0.09}, "ground_state": {"method": "r²SCAN+rVV10", "program": "dft", "energy_above_hull_meV_per_atom": 119, "magnetic_order": "antiferromagnetic"}, "notes_on_the_results": {"notes": ["Electrons, whose edge lies at the zone-boundary point k = (0, 0, 0.5): 6.74 mₑ at 2° from the normal to the ab plane, 92 along b and 130 at 2° from a, with a harmonic mean of 17.9. Their density-of-states mass, with all bands and valleys, is 11.5 mₑ. At the edge's own wavevector, the next band of its spin lies 0.15 eV higher. Among the states within 0.1 eV of the edge, that vertical distance falls to about 0.06 eV.", "The valence band comes within 0.02 eV of its top at the zone-boundary point k = (0, 0, 0.5) too.", "Holes, whose edge lies at the zone-boundary point k = (0.5, 0, 0): 48.6 mₑ along [101], 380 along b and 1200 at 7° from [10−1], with a harmonic mean of 120. Their band comes within 0.02 eV of that edge at the zone-boundary point k = (0, 0, 0.5), where the gap counts as direct. Their density-of-states mass, with all bands and valleys, is 19.9 mₑ. At the edge's own wavevector, the next band of its spin lies 0.21 eV lower. Among the states within 0.1 eV of the edge, that vertical distance falls to about 0.09 eV."]}, "run_times": {"this_property": ["r²SCAN+rVV10 single point with band energies, 5 runs (64 atoms, 72 k-points, spin-polarised): from 88 s (bands at 1 k-point) to 6.5 min (bands at 320 k-points) on 16 vCPUs (AMD EPYC), summing to 20 min.", "BoltzTraP2, band interpolation and Boltzmann transport (64 atoms, 10 bands, 244 irreducible k-points): 3 s on 4 vCPUs (AMD EPYC).", "Together these used 5.3 vCPU-hours."]}}